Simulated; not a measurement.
{"formula": "Ba3Sr3Sb2N2", "space_group": "P6_3/mmc", "property": "point defect", "of": {"defect": "C on N's site"}, "method": {"name": "HSE06 supercell at one k-point, with the atoms held where r²SCAN+rVV10 left them after a search in PBEsol, and corrected for its size", "program": "VASP 6.6.1, with our DFT code for the band gap and the permittivities, and pydefect 0.10.1 for the correction"}, "notes": ["Charges from +3 to −1 were calculated, in a supercell of 60 atoms whose images lie 12.6 Å apart. There, at one mean-value k-point, away from Γ, VASP relaxed 21 defect structures with PBEsol, and then, with r²SCAN+rVV10, the best at each charge that the defect held. A relaxation stops, often at its first step in the second functional, once it is predicted to gain under 4 meV more in the first or 8 meV in the second, and that gain is counted. One that runs out of steps may have up to 50 meV left. The size correction (after Kumagai and Oba) uses a static permittivity of 28 to 36 by axis.", "Only the nearest neighbours are listed, so longer bonds may be left out.", "The remaining notes are on the crystal's structure and ground state.", "Without spin–orbit coupling, a narrow gap in r²SCAN+rVV10 of a compound of Sb, Te, Hg or Tl can be too wide as well as too narrow."], "caution": "Some of these results are doubtful; see the notes after them.", "values": {"host_band_gap_eV": 1.34, "stable_charges": null, "transition_levels": [{"charges": "+2/-1", "above_valence_band_eV": null, "below_conduction_band_eV": null}]}, "structure": {"cell": {"a": 7.428, "c": 12.553}, "sites": [["Ba", "6h", 0.8277, 0.6554, 0.25], ["Sr", "6g", 0.5, 0, 0], ["Sb", "2a", 0, 0, 0], ["Sb", "2c", "1/3", "2/3", 0.25], ["N", "4f", "1/3", "2/3", 0.6147]], "relaxed_in": "r²SCAN+rVV10", "starting_structure": "a calculated one from the Materials Project"}, "ground_state": {"method": "r²SCAN+rVV10", "program": "our DFT code", "energy_above_hull_meV_per_atom": 12, "magnetic_order": "none"}, "notes_on_the_results": {"notes": ["VASP then ran HSE06 on five of the defect's structures and on the perfect cell, with the atoms held. Those are the states that were stable in r²SCAN or might become so, and the hybrid hasn't tested any other charge. The valence-band top is the perfect cell's highest level, moved by r²SCAN's step from its k-point to the true top, and the gap of 1.3 eV is HSE06's by our DFT code. These values leave out spin–orbit coupling, which narrows the ground state's gap by 0.06 eV.", "As the Fermi level rises through the gap, the defect's charge seems to go from +2 to −1. (+2/−1) isn't settled: at a charge of +1, a further electron may well be held like the one before it, but this method can't show by how much. Whatever that state's energy, the charges +2 and 0 cross 0.94 eV above the valence-band top and 0.41 eV below the conduction-band bottom. The charge of −1 may not be stable at all, since the state at a charge of +1 may lie lower.", "Counting from the valence-band top, the study from r²SCAN+rVV10's energies, in the same gap, has (+2/0) unsettled at 0.77 eV; (0/−1) at 0.84 eV.", "At a charge of −1, it has 3 Sr at 2.63 Å and 3 Ba at 2.69 Å, where N had 3 Sr at 2.58 Å and 3 Ba at 2.68 Å. At a charge of +2, with one unpaired electron and 56% of the atoms' spin on one C and one N, it has 1 N at 1.27 Å, 3 Sr at 2.44 to 2.74 Å and 2 Ba at 2.83 Å, where N had 3 Sr at 2.58 Å and 3 Ba at 2.68 Å (of which 1 Ba is now 3.70 Å away), and lies 0.4 Å off the site, and one N atom has moved 2.9 Å towards the defect's site.", "At a charge of +3, HSE06 leaves a force of 0.8 eV/Å, net of any in the perfect cell, on an atom of a localised state that misses being stable by 0.14 eV, so that state might gain up to some tenths of an eV by relaxing.", "These further numbers aren't settled. By HSE06's own states, at +3, +2, +1, 0 and −1, (+2/−1) lies 0.44 eV below the conduction-band bottom, and (+2/+1) lies 0.49 eV inside the conduction band."], "on_the_method": {"known_error": "Only two deep acceptors' levels were checked, which were 0.06 and 0.13 eV deeper than measured."}}, "run_times": {"this_property": ["Our DFT code, r²SCAN single point, 2 runs (20 atoms): 14 s (18 k-points) and 14 s (75 k-points) on 4 vCPUs (Intel Xeon 6975P-C).", "Our DFT code, r²SCAN single point with band energies, 2 runs (20 atoms, 75 k-points): 14 s (bands at 3 k-points) and 87 s (bands at 48 k-points) on 4 vCPUs (Intel Xeon).", "Our DFT code, HSE06 single point with band energies (20 atoms, 48 k-points, bands at 2 k-points): 4.2 min on 32 vCPUs (Intel Xeon).", "Our DFT code, r²SCAN single point with band energies (20 atoms, 48 k-points, bands at 4 k-points): 29 s on 4 vCPUs (Intel Xeon).", "Our DFT code, r²SCAN DFPT Γ-point phonons, permittivity and Born charges with their ground state (20 atoms, 75 k-points, further k-points of its own for the field's response): 6.2 min on 16 vCPUs (Intel Xeon).", "pydefect, finite-size charge corrections, 28 runs: 2 to 4 s each on 4 vCPUs, summing to 64 s.", "Its runs, timed or not, include those on the perfect crystal, and the semilocal search for the defect's structures."]}}